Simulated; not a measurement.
{"formula": "Y4AsPSe2", "space_group": "P2/m", "property": "orbital make-up of the electronic states", "method": {"name": "r²SCAN, with Löwdin's projections of the states", "program": "our DFT code", "known_error": "In our tests on 61 crystals, our DFT code and VASP agreed within 0.05 eV on a centre and 1 point on a share nine times in ten, but another choice of orbitals often changes a share by 10 to 60% of itself, and typically moves a centre by 0.1 eV, or by 0.3 for an early metal's d and 0.7 for a metal's p."}, "notes": ["Our DFT code projects the states on free atoms' orbitals, made orthogonal by Löwdin's method, and our own script averages over energy, so counts and shares are approximate.", "A shell's centre is the mean energy of the middle 80% of its filled states, over all its element's atoms, and its marks are the means around their 10% and 90% points. Its count includes its share of the bonds, so a formally empty shell has one too.", "Energies are from the Fermi level, and states are counted down to −17 eV. A shell may have gaps between its marks, so its centre is a mean and needn't be a level. Weight in a distant band can pull a mark far out, and the centre too.", "Densities of states are of both spins, and are converged to about 5%, except beside narrow peaks and in dips. Those at the Fermi level are averaged over about 0.1 eV, so beside a steep edge they take in its tail.", "The rest of the states lies in shells that aren't named, such as most elements' outer s, or in no orbital, as between the atoms. Most metals' empty p shells aren't projected on, so their neighbours' counts and shares take in part of that weight.", "The d shell of Y is wide enough to take in part of the neighbours' states, so its weight in the filled states and at the Fermi level can be too high.", "These states are calculated without spin–orbit coupling, which would split Se 4p."], "structure": {"cell": {"a": 7.036, "b": 4.057, "c": 7.097, "beta": 109.27}, "sites": [["Y", "2m", 0.2612, 0, 0.7687], ["Y", "2n", 0.2495, 0.5, 0.2343], ["As", "1a", 0, 0, 0], ["P", "1e", 0.5, 0.5, 0], ["Se", "1f", 0, 0.5, 0.5], ["Se", "1g", 0.5, 0, 0.5]], "relaxed_in": "r²SCAN", "starting_structure": "a calculated one from the Alexandria database"}, "values": {"filled_shells": {"Y 4d": {"electrons_per_atom": 2.0, "centre_eV": null, "lower_mark_eV": null, "upper_mark_eV": -0.4}, "As 4s": {"electrons_per_atom": 1.5, "centre_eV": -11.51, "lower_mark_eV": -11.7, "upper_mark_eV": -11.0}, "As 4p": {"electrons_per_atom": 3.9, "centre_eV": -3.33, "lower_mark_eV": -4.7, "upper_mark_eV": -2.6}, "P 3p": {"electrons_per_atom": 4.0, "centre_eV": -3.45, "lower_mark_eV": -4.7, "upper_mark_eV": -2.7}, "Se 4p": {"electrons_per_atom": 4.7, "centre_eV": -4.81, "lower_mark_eV": -5.8, "upper_mark_eV": -3.5}}, "states_at_the_fermi_level_per_eV_per_atom": 0.35, "mean_states_per_eV_per_atom_in_ranges_from_the_fermi_level": {"−1.5 to 0 eV": 0.17, "−0.3 to 0 eV": 0.33, "0 to 0.3 eV": 0.32, "0 to 1.5 eV": 0.48}, "shares_at_the_fermi_level_percent": {"Y 4d": 84, "Se 4p": 6, "As 4p": 3, "P 3p": 2, "the rest": 6}, "states_at_the_fermi_level_per_eV_per_atom_of_its_element": {"Y 4d": 0.58, "As 4s": 0.003, "As 4p": 0.077, "P 3p": 0.063, "Se 4p": 0.077}}, "ground_state": {"method": "r²SCAN", "program": "our DFT code", "energy_above_hull_meV_per_atom": 1, "magnetic_order": "none"}, "notes_on_the_results": {"notes": ["Part of Y 4d lies far down, among the s bands, which pull its lower mark down to −9.9 eV, and can pull its centre too, which comes out at −3.77 eV, so neither is given as a value.", "Within 1.5 eV of the Fermi level the density of states, per eV and atom and averaged over about 0.1 eV, is highest (0.78) at the upper end of that range. Within 1.5 eV of the Fermi level it is lowest (0.010) at the lower end of that range."]}, "run_times": {"this_property": ["Our DFT code, r²SCAN single point with density of states (8 atoms, 324 k-points, 1,600-point k-mesh for the density of states): 32 s on 16 vCPUs (AMD EPYC)."]}}